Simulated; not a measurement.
{"material": "amorphous Ge₃₆S₆₄", "nominal_atomic_percent": {"Ge": 36.0, "S": 64.0}, "how_its_cells_were_made": "A learned potential (a NEP) cooled 6 melts of about 100 atoms (starting temperature 1200 K) at 0.7 K/ps, under 0.3 GPa, and another, PET-MAD, annealed them. VASP, in r²SCAN+rVV10 without spin, then relaxed each glass's atoms and volume at 0 K. The melts were cooled under a load, which was chosen to bring six trial glasses near their measured densities. So fast a quench leaves more disorder than a real glass has, and the composition may really crystallise or unmix.", "cell": "Number 6 of 6. One cell's values scatter about the glass's.", "atoms_in_the_cell": {"Ge": 36, "S": 64}, "structure": {"method": "A learned potential's quench, last relaxed in r²SCAN+rVV10 by our DFT code.", "cubic_cell_side_angstrom": 13.844, "positions_angstrom": {"Ge": [[2.79, 0.46, 5.63], [9.82, 12.75, 5.22], [7.58, 11.26, 0.22], [10.99, 7.77, 6.94], [10.91, 5.66, 4.47], [1.07, 1.32, 8.71], [13.34, 6.2, 1.47], [2.7, 9.81, 6.54], [5.56, 10.63, 9.01], [3.6, 3.25, 7.14], [2.89, 6.26, 1.9], [1.84, 0.22, 2.19], [8.13, 12.38, 3.38], [12.86, 5.33, 12.06], [9.92, 3.35, 10.78], [5.76, 11.27, 5.64], [12.82, 13.24, 3.82], [4.34, 4.92, 4.07], [0.18, 10.4, 9.05], [4.19, 11.73, 1.48], [10.77, 11.17, 12.25], [10.06, 0.97, 2.78], [12.06, 8.57, 13.01], [3.76, 1.87, 10.31], [11.99, 0.26, 10.12], [2.99, 8.41, 9.98], [5.02, 9.76, 12.35], [9.16, 4.8, 7.24], [6.6, 2.67, 12.06], [8.1, 3.55, 4.2], [12.89, 2.61, 2.67], [0.63, 2.33, 10.9], [8.6, 10.47, 7.38], [0.46, 8.08, 8.06], [7.98, 6.36, 12.58], [5.41, 4.9, 13.71]], "S": [[1.56, 11.42, 7.43], [7.38, 9.71, 5.66], [8.73, 2.21, 12.35], [13.18, 1.52, 4.57], [8.91, 7.01, 7.06], [4.88, 11.5, 10.9], [3.62, 9.81, 0.13], [3.81, 5.26, 6.21], [13.24, 13.77, 8.26], [1.88, 6.69, 9.22], [3.91, 10.37, 4.77], [0.88, 12.32, 3.29], [10.95, 12.15, 10.22], [10.2, 9.02, 11.87], [13.63, 4.29, 10.28], [8.07, 10.46, 2.25], [5.93, 3.62, 3.35], [11.93, 11.94, 5.37], [1.75, 10.0, 10.76], [4.29, 8.93, 8.07], [6.19, 4.88, 11.53], [1.41, 2.58, 6.87], [2.73, 13.27, 0.37], [13.08, 0.89, 11.94], [5.48, 2.68, 0.14], [10.79, 4.58, 12.48], [11.08, 4.22, 6.19], [4.8, 7.87, 11.14], [13.49, 7.45, 11.74], [3.48, 5.95, 13.61], [8.1, 0.36, 2.02], [4.77, 1.62, 6.36], [0.11, 4.62, 0.04], [10.8, 1.98, 9.28], [5.85, 1.18, 10.63], [13.02, 4.91, 3.4], [12.5, 6.71, 8.16], [10.81, 2.83, 1.87], [10.76, 9.88, 7.57], [9.15, 4.99, 9.52], [9.28, 12.47, 13.21], [5.9, 12.65, 0.08], [11.43, 13.18, 2.1], [9.9, 1.1, 5.01], [8.86, 12.67, 7.22], [7.4, 3.82, 6.47], [7.65, 9.89, 9.3], [7.1, 6.0, 0.78], [2.89, 0.15, 9.21], [9.02, 5.75, 3.49], [1.43, 8.09, 5.98], [5.39, 12.3, 7.59], [3.27, 1.22, 3.52], [3.76, 3.83, 9.27], [1.12, 7.65, 1.86], [2.54, 4.28, 2.82], [6.18, 12.96, 4.3], [4.47, 7.03, 3.24], [2.49, 2.36, 12.12], [11.48, 7.33, 0.98], [11.68, 7.72, 4.8], [7.18, 9.42, 12.84], [12.67, 10.69, 13.36], [0.44, 1.72, 1.2]]}}, "density": {"method": "The volume that VASP's r²SCAN+rVV10 gave after the learned potential's quench.", "known_error": "It was about 4% under the measured density in 32 chalcogenide glasses and films.", "g_per_cm3": 2.92}, "thermal_conductivity": {"method": "Calculated by the harmonic theory of Allen and Feldman, in r²SCAN+rVV10 without spin, by our plane-wave PAW DFT code. That relaxed the cell's atoms again at its volume, to 0.003 eV/Å, and found its force constants by perturbation theory, at 300 eV and Γ. They were interpolated to 4×4×4 wavevectors, with the long-ranged forces of the Born charges. A mode's diffusivity sums its couplings to the others by the heat flux, and we gave that sum's delta function a Gaussian's standard deviation of 0.6 meV, which is four spacings of the lower half of the modes. The modes have Bose–Einstein statistics, and the structure is frozen at every temperature. Anharmonicity, the long free paths of sound waves, any electrons' heat and a film's interfaces are left out.", "known_error": "It usually reads low, and it failed its check on changes. For about 35 chalcogenide glasses and films at room temperature, it gave a median of about 0.75 of the measured value, and 0.6 to 1.15 for eight in ten. Most bulk selenides read about 0.7, as did Ge₂Sb₂Te₅, the best-measured film, while one laboratory's films and two Te-rich glasses mostly read high. It followed the changes among bulk Ge–Ga–Se glasses, but among like tellurides it did worse than assuming none. Other temperatures are unchecked, and many such glasses soften or crystallise below 600 K.", "at_300_k_w_per_m_k": 0.235, "along_x_y_and_z_at_300_k_w_per_m_k": [0.302, 0.181, 0.223], "by_temperature_w_per_m_k": {"100 K": 0.185, "150 K": 0.209, "200 K": 0.222, "250 K": 0.23, "300 K": 0.235, "400 K": 0.241, "500 K": 0.244, "600 K": 0.245}}, "dielectric_response": {"method": "Perturbation theory in r²SCAN+rVV10 by our DFT code, on one shifted k-point, with the ions' part from the harmonic modes at Γ. One soft mode can dominate that part in a cell.", "known_error": "These weren't checked against measurements, and defect levels in a quenched cell's gap can inflate them. In 99 chalcogenide cells the electronic constant was a median 6% above that of a method in VASP, and the static one 9%.", "electronic_dielectric_constant": 5.11, "static_dielectric_constant": 7.8, "mean_born_charges_e": {"Ge": 2.48, "S": -1.39}}, "run_times": ["r²SCAN+rVV10 relaxation, perturbation theory with a field and Allen–Feldman sums in our DFT code (100 atoms): 630 s on 16 vCPUs (AMD EPYC)."]}